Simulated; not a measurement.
{"formula": "KTl2MgF5", "space_group": "Immm", "property": "band gap", "method": {"name": "HSE06, without phonons or spin–orbit coupling, but for the values that name the coupling", "program": "dft", "known_error": "In our tests on ten halides of Tl or Pb, HSE06 without spin–orbit coupling missed the measured gap by 0.3 eV on average, either way."}, "notes": ["HSE06's band edges were sought on its k-mesh, at points where the ground state's bands lie at or near their edges, and where its own levels pointed to a narrower gap. So a place that symmetry doesn't fix is usually taken from those bands, and is only rough.", "The change that spin–orbit coupling makes to the gap is from HSE06 made self-consistent with it.", "In our tests on five halides of Tl or Pb, HSE06's gap with the coupling was 0.4 to 1.0 eV narrower than the measured one.", "Coordinates of k are in the reciprocal axes of the conventional cell."], "values": {"band_gap_eV": 4.42, "gap_type": "indirect", "valence_top_at": "near k = (0.33, 0, 0)", "conduction_bottom_at": "zone-boundary point k = (0.5, 0.5, 0)", "least_direct_gap_eV": 4.57, "least_direct_gap_at": "zone-boundary point k = (0.5, 0.5, 0)", "band_gap_with_spin_orbit_eV": 4.27, "least_direct_gap_with_spin_orbit_eV": 4.42}, "structure": {"cell": {"a": 3.884, "b": 6.016, "c": 13.283}, "sites": [["K", "2a", 0, 0, 0], ["Tl", "4j", 0.5, 0, 0.292], ["Mg", "2c", 0.5, 0.5, 0], ["F", "2d", 0.5, 0, 0.5], ["F", "8l", 0, 0.232, 0.3928]], "relaxed_in": "r²SCAN", "starting_structure": "a calculated one from the Alexandria database"}, "ground_state": {"method": "r²SCAN", "program": "dft", "energy_above_hull_meV_per_atom": 55, "band_gap_eV": 3.89, "band_gap_with_spin_orbit_eV": 3.73, "magnetic_order": "none"}, "run_times": {"this_property": ["HSE06 single point with band energies, 2 runs (9 atoms): 9 s (36 k-points, bands at 1 k-point) and 16 s (45 k-points, bands at 7 k-points) on 16 vCPUs (Intel Xeon).", "HSE06+SOC single point with band energies (9 atoms, 36 k-points, bands at 1 k-point): 44 s on 16 vCPUs (Intel Xeon).", "Together these used 18 vCPU-minutes."]}}